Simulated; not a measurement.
{"material": "Im-3m Cr(100) on I4₁/amd CaCrO₄(101)", "family": "metals on semiconductors and insulators", "design": {"substrate": "CaCrO4", "film": "Cr", "fit": 1}, "method": "One abrupt interface between two stoichiometric slabs in vacuum, at 0 K, with the film strained to the substrate. Indices are on the axes of each space group's standard setting. Each crystal was relaxed beforehand in r²SCAN+rVV10 in VASP. The learned potential PET-MAD ranked its faces and endings, and with D3 chose the arrangement, and but for magnetic metals and some other magnets set the film's thinning and inner displacements and each slab's far face, which DFT holds as they are. r²SCAN+rVV10 in our DFT code (PAW, 480 eV, dipole correction) relaxed up to 6 Å on each side of the interface, and the same atoms of each slab alone, for up to three pairs of endings. The values are those of the pair with the highest work of separation less the cost of its two cuts, which is the potential's less what the bare slabs gain in DFT. Band edges are those of the unstrained bulk crystals in HSE06, plus any spin–orbit shift from r²SCAN in VASP, lined up by the atoms' potentials in each slab's middle, and followed to the interface along any field there.", "check_against_measurements": {"summary": "The barriers were compared with published measurements on 249 pairs, whatever face was measured and with a pair's two barriers related by its measured gap, and were 0.45 eV off for electrons and 0.53 for holes (root mean square), with the largest misses on wide gaps. Their differences between two substrates under one metal beat predicting none, though for electrons only narrowly without the gaps of over 5 eV, but those between two metals on one substrate didn't: they were 0.44 eV off against 0.38, though 70% of those measured at 0.2 eV or more had the right sign. The works were compared with those of 62 pairs, mostly from liquid drops on ceramics or glass and then raised by 28% (the median by which the solid metals' calculated surface energies exceed their liquids' measured surface tensions), and were 0.76 J/m² too high on average, most of all on nitrides, SiC and diamond, and their differences were worse than predicting none (1.04 against 0.54 J/m²). The dipole is unchecked. Where two metals' barriers were calculated to differ by 0.65 eV or more, the measured difference was typically a third of that, so a ranking of metals is the calculation's, and may not hold in real contacts. The 25 electron barriers that were calculated at 0.6 eV or less, with 1.5 eV or more for holes, were 0.5 eV too low on average. About a fifth of the library was added after this comparison: most of its magnets, ordered alloys and semimetals, every crystal of over 24 atoms, and those with Pr, Nd or a noble gas. Eleven electron barriers with those metals, seven of them Cr's, were then 0.77 eV off, or 0.43 without Cr on BN, which was 2.2 eV too low. Three more were stopped unfinished.", "properties": {"electron barrier": {"bar": "missed, with an error in a change of substrate of 0.63 eV, against a bar of 0.40 and 1.31 for predicting no change", "least_change_taken_as_resolved": "0.65 eV"}, "hole barrier": {"bar": "missed, with an error in a change of substrate of 0.80 eV, against a bar of 0.40 and 1.71 for predicting no change", "least_change_taken_as_resolved": "0.8 eV"}}, "failed": {"a barrier's change between two metals on one substrate": "an error of 0.44 eV, against a bar of 0.40 and 0.38 for predicting no change", "work of separation": "an error in a change of 1.04 J/m², against a bar of 0.45 and 0.54 for predicting no change"}}, "known_limit": "Against measurements of liquid metals on crystals with a gap, this method's works of separation did worse than predicting no change. They are those of ideal, clean faces, and can be many times the measured ones, above all on diamond, SiC and nitrides. Our DFT code often warns that a k-mesh, which is shifted off Γ, lacks the crystal's symmetry. For 107 bulk crystals with that warning, the HSE06 gaps were within 0.1 eV of VASP's. Its effect on the slabs is untested.", "warnings": ["r²SCAN makes chromium's moments several times too large, and its real order is a spin-density wave, so these values needn't be real chromium's.", "Chromium's calculated lattice constant is 2.3% over the measured one, so the strains aren't real chromium's.", "Nothing tests how far the two crystals would react in time, or whether this interface could be grown. Other faces, endings or oxygen contents can give very different values."], "caution": "Some of these results are doubtful; see the notes after them.", "substrate": {"formula": "CaCrO4", "space_group": "I4_1/amd", "lattice_lengths_A": [7.217, 7.217, 6.256], "face": "(101)", "cells_in_the_ending": 1, "outer_planes_before_relaxing": "Ca, O₂ at 0.4 Å, O at 0.7 Å, CrO at 1.1 Å", "on_the_relaxed_bare_face": "each element's outermost atom lies at a depth of 0.0 Å for O, 0.0 Å for Ca and 0.7 Å for Cr", "hse06_gap_eV": 3.56, "r2scan_rvv10_gap_without_spin_orbit_coupling_eV": 2.47, "spin_orbit_coupling_included": false, "bare_ionisation_energy_eV": 6.81, "bare_electron_affinity_eV": 3.25}, "film": {"formula": "Cr", "space_group": "Im-3m", "lattice_lengths_A": [2.951, 2.951, 2.951], "face": "(100)", "cells_in_the_ending": 1, "outer_planes_before_relaxing": "Cr, Cr at 1.5 Å, Cr at 3.0 Å", "space_group_note": "The group is that without the spins. The cell was relaxed in a magnetic order of lower symmetry.", "note": "The lattice lengths are the unstrained crystal's, and the bare levels the strained film's.", "bare_work_function_eV": 3.81}, "fit": "8 cells of Cr(100) on 2 of CaCrO₄(101), with [001] along [1-1-1], in 68.9 Å² and 160 atoms; the film is strained by +1.8% and −2.8% in the plane and +0.5% along its normal", "values": {"electron_barrier_eV": 0.88, "hole_barrier_eV": 2.68, "work_of_separation_J_per_m2": 3.39, "shortest_distance_across_A": 1.87, "interface_dipole_eV": -0.31}, "standard_errors": {}, "definitions": {"electron_barrier_eV": "The substrate's conduction edge less the Fermi level.", "hole_barrier_eV": "The Fermi level less the substrate's valence edge.", "work_of_separation_J_per_m2": "The energy to part the interface into two relaxed slabs, with the film still strained.", "shortest_distance_across_A": "The shortest distance between an atom of the substrate and one of the film.", "interface_dipole_eV": "How far joining raises the film's levels against the substrate's, from where a common vacuum level puts them."}, "search": ["the learned potential PET-MAD, with D3's dispersion, relaxed 32 placings of 2 pairs of endings, and has a work of separation of 3.38 J/m² for this one", "CaCrO₄ ends, before relaxing and in one cell of its face, in Ca, O₂ at 0.4 Å, O at 0.7 Å, CrO at 1.1 Å", "Cr ends, before relaxing and in one cell of its face, in Cr, Cr at 1.5 Å, Cr at 3.0 Å", "the potential has no spin, and was given V in place of Cr", "in the search, magnetic Cr kept its bulk's structure throughout"], "other_endings": ["in the same DFT with CaCrO₄ ending in O, CrO at 1.7 Å, O₂ at 2.4 Å, Ca at 2.8 Å, which ranks 0.86 J/m² behind: electron barrier 0.29 eV, hole barrier 3.27 eV, dipole −2.63 eV and work of separation 2.59 J/m², with a bare ionisation energy of 9.73 eV for CaCrO₄ and Cr–O nearest across (its joined cell's furthest atom, of O, moved 2.05 Å; less sure, for charge in r²SCAN's own bands, a rearranged joined cell and the start of a reaction or of mixing)"], "bonding": "shortest distance across 1.87 Å (Cr–O, the film's atom first); contacts within 1.17 times their covalent radii and 0.7 Å of both atoms' shortest: Cr–O 23.2 per nm² at 1.87–2.29 Å", "magnetism": ["bulk Cr is antiferromagnetic, with 2.7 µB on Cr, which came lowest from 3 collinear starts in VASP's r²SCAN before it was relaxed, by 293 meV for each magnetic atom; longer and non-collinear orders weren't tried, and the real crystal's may differ", "in our DFT code's spheres, which differ from VASP's, its magnetic atoms nearest the interface have 2.1 to 2.4 µB on Cr, against 3.3 µB on Cr at the bare face; inside the slab they have 2.5 µB on Cr", "Cr's cells are counted as magnetic ones, and its slab's moments needn't cancel", "with spins started as in the bulk, the joined cell has −12.5 µB, and its parts 0.0"], "moments_of_the_structures_atoms_bohr_magnetons": [0.0, -0.0, 0.0, -0.0, -0.0, -0.0, 0.0, 0.0, 0.0, -0.0, -0.0, 0.0, 0.0, 0.0, -0.0, 0.0, -0.0, 0.0, -0.0, 0.0, 0.0, 0.0, 0.0, 0.0, 0.0, 0.0, 0.0, -0.0, 0.0, -0.0, -0.0, 0.0, 0.0, 0.0, 0.0, -0.0, -0.0, -0.03, -0.03, -0.03, 0.12, -1.9, -1.95, -0.04, 0.01, -0.01, -0.0, 0.0, -0.0, -0.0, 0.0, 0.0, 0.0, -0.0, 0.0, -0.0, 0.0, 0.0, -0.0, -0.0, 0.0, 0.0, 0.0, 0.0, -0.0, -0.0, 0.0, -0.0, 0.0, 0.0, 0.0, -0.0, -0.0, 0.0, 0.0, 0.0, 0.0, -0.0, -0.0, -0.0, 0.0, 0.0, 0.0, -0.0, 0.0, 0.03, 0.02, 0.05, -0.04, -1.53, 2.14, -0.02, -0.01, -0.05, -0.02, -0.0, -3.26, 2.64, -2.47, 2.48, -2.5, 2.46, -2.72, 2.17, -3.26, 2.63, -2.47, 2.48, -2.5, 2.47, -2.68, 2.14, -3.27, 2.64, -2.48, 2.48, -2.5, 2.41, -2.79, 2.34, -3.27, 2.64, -2.47, 2.48, -2.49, 2.41, -2.74, 2.33, -3.26, 2.64, -2.47, 2.48, -2.5, 2.44, -2.7, 2.17, -3.26, 2.64, -2.47, 2.48, -2.5, 2.44, -2.67, 2.12, -3.27, 2.64, -2.48, 2.49, -2.51, 2.44, -2.8, 2.37, -3.27, 2.64, -2.48, 2.49, -2.51, 2.45, -2.82, 2.29], "structure": {"cell_A": [[5.986, 0.0, 0.0], [-2.716, 11.516, 0.0], [0.0, 0.0, 43.2]], "symbols": "Ca O O O O Cr Cr O O O O Ca Ca O O O O Cr Cr O O O O Ca Ca O O O O Cr Cr O O O O Ca Ca O O O O Cr Cr O O O O Ca Ca O O O O Cr Cr O O O O Ca Ca O O O O Cr Cr O O O O Ca Ca O O O O Cr Cr O O O O Ca Ca O O O O Cr Cr O O O O Ca Cr Cr Cr Cr Cr Cr Cr Cr Cr Cr Cr Cr Cr Cr Cr Cr Cr Cr Cr Cr Cr Cr Cr Cr Cr Cr Cr Cr Cr Cr Cr Cr Cr Cr Cr Cr Cr Cr Cr Cr Cr Cr Cr Cr Cr Cr Cr Cr Cr Cr Cr Cr Cr Cr Cr Cr Cr Cr Cr Cr Cr Cr Cr Cr", "substrate_atoms": 96, "positions_from_the_learned_potential_A": [[0.83, 0.63, 7.19], [5.14, 2.22, 7.16], [3.52, 4.34, 7.16], [0.61, 5.0, 7.68], [2.55, 1.91, 7.83], [3.87, 2.92, 7.9], [0.82, 5.15, 9.27], [0.51, 0.39, 9.41], [4.13, 3.13, 9.51], [3.86, 0.03, 10.0], [1.08, 3.7, 9.99], [2.23, 1.68, 10.38], [-0.83, 3.9, 11.56], [3.5, 5.53, 11.99], [0.29, 1.86, 11.99], [3.28, 2.48, 12.31], [0.87, 5.18, 12.66], [0.55, 0.42, 12.75], [3.55, 2.68, 13.93], [4.86, 3.67, 14.03], [0.81, 0.62, 14.37], [2.23, 3.33, 14.7], [3.81, 1.24, 14.7], [0.55, 4.94, 15.12], [1.91, 1.44, 16.3], [0.24, 3.06, 16.72], [4.64, 5.15, 16.72], [0.01, 0.01, 17.04], [3.59, 2.71, 17.38], [4.9, 3.71, 17.48], [0.28, 0.21, 18.66], [1.59, 1.2, 18.76], [-0.82, 3.9, 19.1], [4.95, 0.86, 19.42], [2.17, 4.52, 19.42], [3.31, 2.43, 19.88], [0.34, 4.72, 20.89], [3.02, 0.7, 21.84], [2.03, 3.2, 21.76], [4.92, 3.14, 21.81], [0.41, 0.84, 22.06], [1.85, 1.76, 22.7], [5.43, 2.05, 23.03], [0.74, 2.94, 24.0], [2.17, 0.69, 24.29], [3.84, 2.99, 24.05], [5.21, 0.74, 24.38], [-1.25, 10.4, 22.71], [2.47, 6.39, 7.19], [0.79, 7.97, 7.16], [-0.83, 10.09, 7.16], [2.25, 10.76, 7.68], [-1.8, 7.67, 7.83], [-0.48, 8.68, 7.9], [2.46, 10.91, 9.27], [2.15, 6.14, 9.41], [-0.23, 8.89, 9.51], [-0.5, 5.79, 10.0], [2.71, 9.46, 9.99], [3.86, 7.44, 10.38], [0.81, 9.66, 11.56], [-0.85, 11.29, 11.99], [1.93, 7.62, 11.99], [-1.07, 8.24, 12.31], [2.51, 10.94, 12.66], [2.19, 6.18, 12.75], [-0.81, 8.44, 13.93], [0.51, 9.43, 14.03], [2.45, 6.37, 14.37], [-2.12, 9.08, 14.7], [-0.54, 6.99, 14.7], [2.19, 10.7, 15.12], [3.55, 7.2, 16.3], [1.87, 8.82, 16.72], [0.29, 10.91, 16.72], [1.65, 5.77, 17.04], [-0.76, 8.47, 17.38], [0.55, 9.46, 17.48], [1.91, 5.97, 18.66], [3.23, 6.96, 18.76], [0.81, 9.66, 19.1], [0.59, 6.61, 19.42], [-2.18, 10.28, 19.42], [-1.14, 8.15, 19.84], [1.71, 10.61, 20.9], [1.53, 6.47, 22.11], [-0.06, 8.81, 21.76], [2.94, 8.91, 21.82], [-1.13, 6.38, 21.79], [0.07, 7.34, 22.74], [2.42, 7.81, 23.01], [3.93, 8.7, 24.08], [-0.4, 6.43, 24.33], [1.09, 8.59, 24.04], [2.65, 6.39, 24.35], [3.38, 4.85, 22.66], [2.37, 2.18, 36.04], [0.84, 0.74, 34.56], [2.37, 2.18, 33.07], [0.84, 0.74, 31.59], [2.37, 2.18, 30.11], [0.84, 0.74, 28.62], [2.37, 2.18, 27.14], [0.84, 0.74, 25.66], [5.36, 2.18, 36.04], [3.83, 0.74, 34.56], [5.36, 2.18, 33.07], [3.83, 0.74, 31.59], [5.36, 2.18, 30.11], [3.83, 0.74, 28.62], [5.36, 2.18, 27.14], [3.83, 0.74, 25.66], [2.44, 5.06, 36.04], [0.91, 3.62, 34.56], [2.44, 5.06, 33.07], [0.91, 3.62, 31.59], [2.44, 5.06, 30.11], [0.91, 3.62, 28.62], [2.44, 5.06, 27.14], [0.91, 3.62, 25.66], [-0.55, 5.06, 36.04], [3.9, 3.62, 34.56], [-0.55, 5.06, 33.07], [3.9, 3.62, 31.59], [-0.55, 5.06, 30.11], [3.9, 3.62, 28.62], [-0.55, 5.06, 27.14], [3.9, 3.62, 25.66], [2.51, 7.94, 36.04], [0.98, 6.5, 34.56], [2.51, 7.94, 33.07], [0.98, 6.5, 31.59], [2.51, 7.94, 30.11], [0.98, 6.5, 28.62], [2.51, 7.94, 27.14], [0.98, 6.5, 25.66], [-0.49, 7.94, 36.04], [3.97, 6.5, 34.56], [-0.49, 7.94, 33.07], [3.97, 6.5, 31.59], [-0.49, 7.94, 30.11], [3.97, 6.5, 28.62], [-0.49, 7.94, 27.14], [3.97, 6.5, 25.66], [2.58, 10.82, 36.04], [1.05, 9.38, 34.56], [2.58, 10.82, 33.07], [1.05, 9.38, 31.59], [2.58, 10.82, 30.11], [1.05, 9.38, 28.62], [2.58, 10.82, 27.14], [1.05, 9.38, 25.66], [-0.42, 10.82, 36.04], [-1.95, 9.38, 34.56], [-0.42, 10.82, 33.07], [-1.95, 9.38, 31.59], [-0.42, 10.82, 30.11], [-1.95, 9.38, 28.62], [-0.42, 10.82, 27.14], [-1.95, 9.38, 25.66]], "relaxed_positions_A": [[0.83, 0.63, 7.19], [5.14, 2.22, 7.16], [3.52, 4.34, 7.16], [0.61, 5.0, 7.68], [2.55, 1.91, 7.83], [3.87, 2.92, 7.9], [0.82, 5.15, 9.27], [0.51, 0.39, 9.41], [4.13, 3.13, 9.51], [3.86, 0.03, 10.0], [1.08, 3.7, 9.99], [2.23, 1.68, 10.38], [-0.83, 3.9, 11.56], [3.5, 5.53, 11.99], [0.29, 1.86, 11.99], [3.28, 2.48, 12.31], [0.87, 5.18, 12.66], [0.55, 0.42, 12.75], [3.55, 2.68, 13.93], [4.86, 3.67, 14.03], [0.81, 0.62, 14.37], [2.23, 3.33, 14.7], [3.81, 1.24, 14.7], [0.55, 4.94, 15.12], [1.91, 1.44, 16.3], [0.24, 3.06, 16.72], [4.64, 5.15, 16.72], [0.01, 0.01, 17.04], [3.59, 2.71, 17.38], [4.9, 3.71, 17.48], [0.28, 0.21, 18.66], [1.59, 1.2, 18.76], [-0.82, 3.9, 19.1], [4.95, 0.86, 19.42], [2.17, 4.52, 19.42], [3.38, 2.46, 19.97], [0.41, 4.64, 20.95], [3.53, 0.87, 21.9], [2.03, 3.21, 21.79], [4.92, 3.21, 21.79], [0.59, 0.86, 22.06], [2.04, 1.72, 22.8], [5.1, 1.71, 22.8], [0.65, 2.39, 24.13], [2.19, 0.24, 24.22], [3.68, 2.43, 24.09], [5.2, 0.18, 24.2], [-1.37, 10.28, 22.69], [2.47, 6.39, 7.19], [0.79, 7.97, 7.16], [-0.83, 10.09, 7.16], [2.25, 10.76, 7.68], [-1.8, 7.67, 7.83], [-0.48, 8.68, 7.9], [2.46, 10.91, 9.27], [2.15, 6.14, 9.41], [-0.23, 8.89, 9.51], [-0.5, 5.79, 10.0], [2.71, 9.46, 9.99], [3.86, 7.44, 10.38], [0.81, 9.66, 11.56], [-0.85, 11.29, 11.99], [1.93, 7.62, 11.99], [-1.07, 8.24, 12.31], [2.51, 10.94, 12.66], [2.19, 6.18, 12.75], [-0.81, 8.44, 13.93], [0.51, 9.43, 14.03], [2.45, 6.37, 14.37], [-2.12, 9.08, 14.7], [-0.54, 6.99, 14.7], [2.19, 10.7, 15.12], [3.55, 7.2, 16.3], [1.87, 8.82, 16.72], [0.29, 10.91, 16.72], [1.65, 5.77, 17.04], [-0.76, 8.47, 17.38], [0.55, 9.46, 17.48], [1.91, 5.97, 18.66], [3.23, 6.96, 18.76], [0.81, 9.66, 19.1], [0.59, 6.61, 19.42], [-2.18, 10.28, 19.42], [-1.21, 8.17, 19.97], [1.75, 10.47, 20.93], [1.5, 6.49, 22.1], [0.1, 8.9, 21.84], [3.13, 8.96, 21.74], [-1.42, 6.6, 21.91], [0.13, 7.38, 22.78], [3.01, 7.54, 22.89], [4.43, 8.28, 24.09], [-0.16, 6.04, 24.22], [1.47, 8.14, 24.11], [2.93, 6.02, 24.28], [3.48, 4.64, 22.57], [2.5, 2.09, 36.07], [0.96, 0.65, 34.59], [2.5, 2.09, 33.11], [0.96, 0.65, 31.62], [2.49, 2.09, 30.15], [0.95, 0.65, 28.63], [2.45, 2.09, 27.22], [0.68, 0.68, 25.32], [5.49, 2.09, 36.07], [3.96, 0.65, 34.59], [5.49, 2.09, 33.11], [3.96, 0.65, 31.62], [5.48, 2.09, 30.14], [3.94, 0.64, 28.63], [5.44, 2.09, 27.22], [3.72, 0.64, 25.26], [2.56, 4.97, 36.07], [1.03, 3.53, 34.59], [2.56, 4.97, 33.11], [1.03, 3.53, 31.62], [2.57, 4.97, 30.14], [1.03, 3.54, 28.66], [2.57, 4.94, 27.15], [0.95, 3.42, 25.66], [-0.43, 4.97, 36.07], [4.03, 3.53, 34.59], [-0.43, 4.97, 33.11], [4.03, 3.53, 31.62], [-0.42, 4.97, 30.14], [4.02, 3.54, 28.66], [-0.43, 4.94, 27.16], [3.96, 3.39, 25.7], [2.63, 7.85, 36.07], [1.1, 6.41, 34.59], [2.63, 7.85, 33.11], [1.1, 6.41, 31.62], [2.64, 7.85, 30.14], [1.12, 6.4, 28.63], [2.68, 7.85, 27.22], [1.36, 6.39, 25.3], [-0.36, 7.85, 36.07], [4.1, 6.41, 34.59], [-0.36, 7.85, 33.11], [4.1, 6.41, 31.62], [-0.35, 7.85, 30.14], [4.11, 6.4, 28.63], [-0.3, 7.85, 27.22], [4.39, 6.4, 25.39], [2.7, 10.73, 36.07], [1.17, 9.29, 34.59], [2.7, 10.73, 33.11], [1.17, 9.29, 31.62], [2.7, 10.73, 30.14], [1.18, 9.3, 28.65], [2.69, 10.71, 27.15], [1.24, 9.18, 25.65], [-0.29, 10.73, 36.07], [-1.82, 9.29, 34.59], [-0.29, 10.73, 33.11], [-1.82, 9.29, 31.62], [-0.3, 10.73, 30.14], [-1.81, 9.3, 28.66], [-0.3, 10.71, 27.13], [-1.77, 9.17, 25.73]], "largest_force_eV_per_A": 0.311}, "notes_on_the_results": {"warnings": ["The joined cell has rearranged, moving an atom of O in CaCrO₄ by 3.5 Å, and another search could end elsewhere.", "Relaxation hadn't settled in the joined cell (0.31 eV/Å)."]}, "run_times": ["structure search with the learned potential PET-MAD and D3 (160 atoms): 511 s on 16 vCPUs (AMD EPYC).", "r²SCAN+rVV10 potentials and edges of a bulk crystal in our DFT code (12 atoms): 6 s on 16 vCPUs (Intel Xeon).", "HSE06 band edges of a bulk crystal in our DFT code (12 atoms): 11 s on 16 vCPUs (Intel Xeon).", "r²SCAN+rVV10 relaxation of a slab in our DFT code, 8 runs (64 to 160 atoms): 73 to 3,959 s each on 16 vCPUs (AMD EPYC, Intel Xeon).", "r²SCAN+rVV10 single point of a slab in our DFT code, 2 runs (160 atoms): 417 to 2,648 s each on 60 vCPUs (AMD EPYC, Intel Xeon).", "r²SCAN+rVV10 single point of a slab in our DFT code, 4 runs (64 to 96 atoms): 28 to 158 s each on 16 vCPUs (Intel Xeon)."]}